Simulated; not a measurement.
{"formula": "YCo5", "space_group": "P6/mmm", "property": "vacancy", "of": {"defect": "Co vacancy", "charge": 0}, "method": {"name": "r²SCAN supercell, relaxed in a fixed cell", "program": "dft", "known_error": "In 25 pure metals the vacancy's energy was 0.3 eV from the measured one on average and up to 1.1 eV off; no alloy or metallic compound was checked, and of magnetic compounds only two oxides, whose O vacancies were 0.3 and 0.9 eV too high."}, "notes": ["An element's sites are numbered in the order in which the structure lists them.", "The remaining notes are on the crystal's structure and ground state.", "A real form can lie above another if it is made at high pressure or temperature. DFT can also misrank two forms, as r²SCAN puts rutile above anatase, and hcp Co above bcc.", "r²SCAN puts the magnetic metals Cr, Fe and Co too low in energy beside many of their compounds, so one that has been made can seem unstable, most of all where that element is among its competing phases.", "r²SCAN can give a metal moments that are too large, or that the real one lacks, and can choose the wrong order."], "caution": "Some of these results are doubtful; see the notes after them.", "structure": {"cell": {"a": 4.95, "c": 3.893}, "sites": [["Y", "1a", 0, 0, 0], ["Co", "2c", "1/3", "2/3", 0], ["Co", "3g", 0.5, 0, 0.5]], "relaxed_in": "r²SCAN", "starting_structure": "a measured one from the Crystallography Open Database"}, "values": {"formation_energy_with_its_atom_put_in_its_element_eV": null, "element_as": null, "change_of_net_moment_muB": null}, "ground_state": {"method": "r²SCAN", "program": "dft", "energy_above_hull_meV_per_atom": 24, "magnetic_order": "ferromagnetic"}, "notes_on_the_results": {"notes": ["Those differ slightly, which adds to the error of any difference between the runs, and can by itself fail a check.", "Its energy isn't settled. The crystal itself has a lower form, into which the defect lets it relax. With the atom put back, the supercell of 54 atoms relaxes to 10 meV per atom under the crystal, or 0.55 eV in all. There Co has moved furthest, by 0.13 Å, and to within 0.1 Å the space group is Cm. In a supercell of 54 atoms that repeats every 9.4 Å, the calculation gave 1.26 eV for the vacancy on Co1, against ferromagnetic fcc Co (space group Fm-3m, lower in r²SCAN than its usual form). The vacancy is set against the supercell relaxed without it, which lies 0.55 eV under the undistorted crystal. The cell's net moment changed by −2.02 μB. A lone vacancy's energy in this crystal may be very different, so nothing here counts as a value. A learned potential (PET-OMat) gave DFT its first guess.", "The remaining notes are on the crystal's structure and ground state.", "The search of magnetic orders also led to another form, with space group Cmmm and 13.86 Å³ per atom, which is 11 meV per atom lower.", "Another structure of this formula, one built by analogy with a form of LaCo₅, in space group Imma, lies 12 meV per atom below the crystal."]}, "run_times": {"this_property": ["The learned potential PET-OMat, relaxations of a supercell with a vacancy (53 atoms, 2 defect positions): 29 s on 16 vCPUs (AMD EPYC).", "r²SCAN relaxation in a fixed cell, 3 runs (3×3×3 k-mesh, spin-polarised): from 2.2 min (53 atoms, 6 steps) to 9.9 min (54 atoms, 13 steps) on 16 vCPUs (AMD EPYC), summing to 15 min.", "r²SCAN single point, 2 runs (6 atoms, spin-polarised): 21 s (243 k-points) and 97 s (1,944 k-points) on 4 vCPUs (AMD EPYC).", "r²SCAN single point, 4 runs (spin-polarised): from 1.8 min (53 atoms, 3×3×3 k-mesh) to 8.8 min (54 atoms, 6×6×6 k-mesh) on 16 vCPUs (AMD EPYC), summing to 18 min.", "Together these used 9.0 vCPU-hours.", "Its runs, timed or not, include those on the perfect crystal, but not any shared ones behind its element's energy."]}}